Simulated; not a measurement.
{"material": "amorphous Si₄₁Al₃₈Ca₂₁ oxynitride with 50% N", "nominal_atomic_percent": {"Al": 16.67, "Ca": 9.21, "N": 28.07, "O": 28.07, "Si": 17.98}, "how_its_cells_were_made": "The learned potential PET-MAD-S 1.6 cooled 6 melts of about 102 atoms (starting temperature 3600 to 4200 K) at 80 to 93 K/ps, with its pressure corrected to DFT's, to 45% of their starting temperature, and then to 300 K in a few ps. VASP, in r²SCAN+rVV10 without spin, then relaxed each glass's atoms and volume at 0 K. Springs kept the hot anions from pairing. So fast a quench leaves more disorder than a real glass has, and the composition may really crystallise or unmix.", "cell": "Number 1 of 6. One cell's values scatter about the glass's.", "atoms_in_the_cell": {"Al": 17, "Ca": 9, "N": 29, "O": 29, "Si": 19}, "structure": {"method": "A learned potential's quench, last relaxed in r²SCAN+rVV10 by our DFT code.", "cubic_cell_side_angstrom": 10.73, "positions_angstrom": {"Al": [[7.94, 10.39, 1.37], [8.06, 3.02, 8.01], [10.59, 6.92, 3.01], [3.82, 7.2, 3.16], [1.39, 0.38, 4.42], [9.07, 7.72, 7.95], [1.8, 5.65, 7.73], [1.16, 8.09, 8.87], [2.53, 1.24, 1.57], [0.58, 8.09, 5.75], [7.23, 9.13, 6.25], [9.26, 9.79, 4.16], [2.7, 2.48, 6.54], [8.56, 6.92, 4.87], [10.63, 10.33, 0.27], [7.33, 2.94, 0.66], [5.62, 1.44, 6.02]], "Ca": [[9.78, 5.18, 10.21], [10.38, 0.12, 7.19], [7.45, 0.25, 9.04], [10.26, 4.38, 5.64], [3.9, 4.66, 10.59], [2.61, 8.58, 0.91], [3.75, 9.39, 5.54], [4.83, 4.2, 3.17], [2.84, 0.42, 9.37]], "N": [[1.69, 7.16, 2.72], [3.14, 4.36, 6.5], [8.84, 6.42, 6.66], [2.89, 8.73, 9.01], [4.31, 8.88, 3.12], [4.16, 0.34, 1.16], [1.53, 6.52, 6.04], [9.9, 0.27, 9.46], [7.76, 10.16, 3.17], [0.09, 2.91, 10.08], [9.38, 5.62, 3.72], [0.98, 2.38, 2.19], [4.1, 1.34, 7.11], [1.48, 4.83, 0.87], [8.07, 2.4, 9.81], [5.9, 5.62, 6.89], [4.16, 6.44, 4.82], [7.05, 4.05, 3.48], [10.01, 8.13, 4.37], [9.48, 1.1, 1.2], [7.94, 3.82, 6.23], [6.84, 7.68, 5.17], [1.72, 2.1, 4.99], [7.54, 8.88, 8.02], [8.61, 7.41, 9.81], [3.56, 6.06, 8.47], [3.89, 5.93, 1.83], [2.14, 4.68, 3.8], [4.85, 3.67, 8.68]], "O": [[8.72, 10.06, 5.82], [1.55, 1.79, 7.88], [1.41, 9.76, 5.57], [9.96, 6.75, 1.32], [6.04, 10.38, 5.61], [2.6, 0.13, 3.17], [5.24, 0.7, 3.57], [7.99, 4.73, 8.58], [3.38, 2.56, 2.7], [2.61, 2.4, 0.1], [1.55, 10.69, 0.67], [9.73, 2.35, 7.6], [5.17, 1.13, 9.65], [5.51, 3.05, 0.78], [7.08, 9.49, 10.71], [9.39, 9.28, 1.18], [5.39, 3.05, 5.3], [0.75, 6.43, 8.94], [7.27, 1.6, 4.87], [6.61, 1.8, 7.57], [8.5, 4.13, 1.3], [4.75, 8.04, 6.97], [6.84, 1.12, 1.09], [0.7, 4.23, 7.7], [10.47, 0.42, 3.67], [10.69, 8.53, 7.51], [0.36, 8.57, 10.42], [5.54, 7.7, 9.51], [9.48, 2.93, 3.45]], "Si": [[9.66, 7.93, 0.31], [2.22, 5.62, 2.17], [10.17, 1.73, 2.61], [5.3, 1.41, 0.58], [2.71, 5.54, 5.25], [7.09, 8.28, 9.57], [6.71, 0.24, 4.11], [5.09, 2.11, 8.31], [5.49, 6.91, 5.84], [2.06, 2.99, 3.56], [4.2, 10.44, 2.74], [4.15, 7.66, 8.54], [7.61, 5.29, 7.08], [0.38, 2.82, 8.36], [9.54, 1.71, 10.28], [6.98, 3.29, 4.94], [8.6, 4.33, 2.95], [4.47, 4.86, 7.58], [1.27, 3.23, 0.6]]}}, "density": {"method": "The volume that VASP's r²SCAN+rVV10 gave after the learned potential's quench.", "known_error": "It was 4% from the measured density (root mean square) in 45 oxide glasses and dense films.", "g_per_cm3": 2.99}, "thermal_conductivity": {"method": "Calculated by the harmonic theory of Allen and Feldman, in r²SCAN+rVV10 without spin, by our plane-wave PAW DFT code. That relaxed the cell's atoms again at its volume, to 0.003 eV/Å, and found its force constants by perturbation theory, at 500 eV and Γ. They were interpolated to 4×4×4 wavevectors, with the long-ranged forces of the Born charges. A mode's diffusivity sums its couplings to the others by the heat flux, and we gave that sum's delta function a Gaussian's standard deviation of 1.5 meV, which is four spacings of the lower half of the modes. The modes have Bose–Einstein statistics, and the structure is frozen at every temperature. Anharmonicity, the long free paths of sound waves, any electrons' heat and a film's interfaces are left out.", "known_error": "It usually reads low, and it failed its check on films. For about 55 bulk oxide glasses at room temperature, it gave a median 0.8 of the measured value, and 0.65 to 1.1 for eight in ten. About a quarter of those were measured as diffusivities, which we multiplied by our own heat capacities. For 19 oxide and nitride films the median was 0.8 too, but that range was 0.5 to 1.6, and it predicted the changes between one laboratory's films no better than assuming none. In–Zn and In–Ga–Zn oxides read 0.45 to 0.75, and no oxide of Hf or Zr could be checked. Other temperatures are nearly unchecked, and the cold values can be much lower still, as Si₃N₄'s was at 100 K.", "cautions": ["Some of these results are doubtful; see the notes after them."], "at_300_k_w_per_m_k": 1.12, "along_x_y_and_z_at_300_k_w_per_m_k": [1.1, 1.15, 1.11], "by_temperature_w_per_m_k": {"100 K": 0.456, "150 K": 0.701, "200 K": 0.885, "250 K": 1.02, "300 K": 1.12, "400 K": 1.25, "500 K": 1.32, "600 K": 1.37}, "notes_on_the_results": {"cautions": ["In this cell, halving or doubling the Gaussian changes the value at 100 K by 13%."]}}, "dielectric_response": {"method": "Perturbation theory in r²SCAN+rVV10 by our DFT code, on a shifted 2×2×2 mesh, with the ions' part from the harmonic modes at Γ. One soft mode can dominate that part in a cell.", "known_error": "These weren't themselves checked against measurements. In 356 oxide cells both constants were a median 2% above those of a method in VASP, whose static constant erred by about 25% against measured oxides. That one was 1.6 to 1.8 times too high for five of nine films with much La or Zr, and only 0.4 to 0.6 of the four highest measured constants, those of Nb₂O₅, SrTa₂O₆, LaLuO₃ and a bismuth borate.", "electronic_dielectric_constant": 3.42, "static_dielectric_constant": 9.56, "mean_born_charges_e": {"Al": 2.67, "Ca": 2.41, "N": -2.32, "O": -1.99, "Si": 3.05}}, "run_times": ["r²SCAN+rVV10 relaxation, perturbation theory with a field and Allen–Feldman sums in our DFT code (103 atoms): 427 s on 16 vCPUs (AMD EPYC)."]}